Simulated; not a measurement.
{"formula": "CuGaTe0.5Se1.5", "space_group": "I-42d", "property": "random alloy", "of": {"alloy": "CuGa(Te1-xSex)2", "x": 0.75}, "method": {"name": "r²SCAN+rVV10 on a special quasirandom cell of 96 atoms, at 0 K and without the entropy of mixing; the gap is HSE06's without spin–orbit coupling, self-consistent on one k-point, plus what a dense mesh adds in the end members, and with degenerate band edges averaged", "program": "The DFT code, and icet 4.0 for the arrangement", "known_error": "In our tests on 14 alloys of tetrahedral semiconductors, the gap (with spin–orbit coupling, where that was calculated) was on average 0.2 eV narrower than the measured one (mostly at low temperature); outside the nitrides the bowing was on average 0.1 eV off, and usually too small; and six alloys' interaction parameters lay on average 0.03 eV from those fitted to phase diagrams, usually above."}, "notes": ["The distances are means over each shared site's 4 nearest atoms.", "The formation energy is relative to fcc Cu, α-Ga, trigonal Te and trigonal Se."], "structure": {"cell": {"a": 5.686, "c": 11.287}, "sites": [["Cu", "4a", 0, 0, 0], ["Ga", "4b", 0, 0, 0.5], [{"Te": 0.25, "Se": 0.75}, "8d", 0.2437, 0.25, 0.125]], "relaxed_in": "r²SCAN+rVV10", "starting_structure": "one between the relaxed CuGaTe2 and CuGaSe2, both begun in the structure of CuGaTe2, which is a calculated one from the Materials Project"}, "values": {"band_gap_eV": 1.24, "band_gap_with_spin_orbit_eV": 1.18, "gap_type": "direct", "valence_top_at": "Γ", "conduction_bottom_at": "Γ", "bowing_at_this_x_eV": 0.89, "end_members_gaps_in_this_structure_eV": {"CuGaTe2": 1.39, "CuGaSe2": 1.41}, "mixing_energy_meV_per_atom": 14.9, "interaction_parameter_eV_per_shared_site": 0.159, "formation_energy_eV_per_atom": -0.486, "density_g_per_cm3": 5.74, "volume_Å3_per_atom": 22.81, "volume_above_vegards_law_percent": 0.1, "mean_nearest_neighbour_distances_Å": {"Cu–Te": 2.53, "Cu–Se": 2.41, "Ga–Te": 2.59, "Ga–Se": 2.44}}, "ground_state": {"method": "r²SCAN+rVV10", "program": "dft", "energy_above_hull_meV_per_atom": 15}, "notes_on_the_results": {"notes": ["The gap with spin–orbit coupling is HSE06's, less the 0.06 eV that the coupling takes from r²SCAN+rVV10's gap in this cell.", "The structure is the supercell's average, in CuGaTe2's symmetry, and the atoms lie up to 0.23 Å from its sites. A learned potential took the relaxation's first steps, and DFT finished it."]}, "run_times": {"this_property": ["r²SCAN+rVV10 single point, 4 runs (8 atoms): from 6 s (75 k-points) to 12 s (75 k-points, spin-polarised) on 4 vCPUs (AMD EPYC), summing to 37 s.", "r²SCAN+rVV10 relaxation (8 atoms, 5×5×5 k-mesh, 5 steps): 11 s on 4 vCPUs (AMD EPYC).", "r²SCAN+rVV10 single point with band energies, 2 runs (8 atoms, 147 k-points): 7 s (bands at 3 k-points) and 17 s (bands at 70 k-points) on 4 vCPUs (AMD EPYC).", "r²SCAN+rVV10+SOC single point with band energies, 2 runs (8 atoms, 75 k-points): 14 s (bands at 8 k-points) and 35 s (with a search for the band edges over many further k-points) on 16 vCPUs (Intel Xeon).", "The learned potential PET-MAD, first guess at the structure, which DFT may not use (8 atoms): 8 s on 4 vCPUs (AMD EPYC).", "r²SCAN+rVV10 single point, 5 runs (8 atoms): from 12 s (75 k-points, spin-polarised) to 18 s (245 k-points) on 4 vCPUs, summing to 71 s.", "r²SCAN+rVV10 relaxation (8 atoms, 5×5×5 k-mesh, 5 steps): 17 s on 4 vCPUs (Intel Xeon).", "r²SCAN+rVV10 relaxation (96 atoms, 2×2×2 k-mesh, 4 steps): 2.0 min on 16 vCPUs (Intel Xeon).", "r²SCAN+rVV10 single point with band energies, 4 runs (8 atoms): from 6 s (147 k-points, bands at 3 k-points) to 23 s (147 k-points, bands at 90 k-points) on 4 vCPUs, summing to 45 s.", "r²SCAN+rVV10 single point with band energies (96 atoms, 1 k-point, bands at 1 k-point): 15 s on 16 vCPUs (AMD EPYC).", "The learned potential PET-MAD, relaxations of the shaken end members, with the choice of their supercell (96 atoms): 61 s on 4 vCPUs (AMD EPYC).", "HSE06 single point with band energies, 4 runs (8 atoms, bands at 3 k-points): from 15 s (5×5×5 k-mesh) to 22 s (12 k-points) on 16 vCPUs, summing to 76 s.", "icet and the learned potential PET-MAD, search for a special quasirandom structure, and its relaxation to start DFT from (96 atoms): 45 s on 4 vCPUs (AMD EPYC).", "r²SCAN+rVV10+SOC single point with band energies, 2 runs (8 atoms, 12 k-points, bands at 3 k-points): 19 to 23 s each on 4 vCPUs.", "r²SCAN+rVV10+SOC single point with band energies (96 atoms, 1 k-point, bands at 1 k-point): 72 s on 16 vCPUs (AMD EPYC).", "HSE06 single point with unfolded bands (96 atoms, 1 k-point, bands at 1 k-point): 23 min on 32 vCPUs (Intel Xeon).", "Together these used 14 vCPU-hours.", "Of these, the runs added for a random alloy's supercell (methods run: r²SCAN+rVV10, a learned potential, HSE06, r²SCAN+rVV10+SOC) used 14 vCPU-hours.", "A calculation may also rest on runs that weren't added for it.", "Its runs, timed or not, include those on its pure end members."]}}